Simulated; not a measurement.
{"molecule": "MoOS", "what": "How oxosulfidomolybdenum ionises, takes up an electron and breaks into ions, in the gas", "formula": "MoOS", "about": "Each species is calculated as one molecule in vacuum, in its lowest form found. Molecules are chosen to fill series, and some have never been made.", "series": ["The ions of MOS, in the gas", "The ions of MoOₙS, in the gas", "The ions of MoO₂₋ₙSₙ, in the gas", "The ions of MoOSₙ, in the gas", "Ions by the loss of O from MOS, in the gas", "Ions by the loss of O from MoOSₙ, in the gas", "Ions by the loss of S from MOS, in the gas", "Ions by the loss of S from MoOₙS, in the gas"], "method": {"program": "PySCF 2.15.1, with density fitting. Our own code converges most of its orbitals, by direct minimisation, moves the atoms, and does some of its sums in a faster order.", "structures": "Relaxed in ωB97X-D3(BJ) and def2-TZVP (def2-SVP on C and H past 12 atoms), with core potentials beyond Kr, and with diffuse s and p functions for an anion. Differences of its forces gave the harmonic vibrations. Hirshfeld's charges and spins rest on spherical, spin-restricted Hartree–Fock atoms in their ground configurations, with fractional fillings.", "search": "A neutral's shapes, conformers and spins were searched with the learned potential OrbMol-v2, and then with DFT. Each ion was relaxed in its likely spins, first in def2-SVP, from the neutral's structure, from forms that the potential proposed and, with up to 8 atoms, from stretched and bent ones. It's the lowest form that any start reached, even if its bonds changed. Other isomers weren't searched for, and may lie lower.", "energies": "Differences of single points on those structures, with all electrons and scalar relativity (X2C), in x2c-TZVPPall with diffuse s, p and d functions (on H, x2c-TZVPall with a diffuse s). Each electronic state is the lowest found in ωB97X-D3(BJ), and the other methods start from it. Open shells are unrestricted, and so is a singlet where that was found to lower it. The main method is ωB97M-V, whose VV10 term is added after convergence, and B2GP-PLYP is a double hybrid. Each species has the spin that is lowest in ωB97M-V, unless all three other functionals put another lower. PBE0, and r²SCAN more so, tend to spread a hole or an extra electron too widely, which makes such ions too stable. An anion counts only if it holds its electron, in ωB97M-V and at its own structure, since the energy of one that doesn't depends on the basis.", "CCSD(T)": "On BHandHLYP's determinant of the same state, in x2c-QZVPPall with diffuse s to f functions (on H, x2c-TZVPPall with diffuse s and p). The empty orbitals are cut to the natural ones with fillings over about 10⁻⁴, and MP2 adds the rest. The valence is correlated, with the outer core of groups 1 to 12 and the filled d shell of groups 13 and 14. It isn't extrapolated to a complete basis.", "shared_terms": "Every method's value includes the same spin–orbit shift, from two-component X2C with Boettger's screening, in a split-valence basis, with 30% exact and 70% non-collinear Slater exchange, whose spin part is scaled where a transition metal's spin would otherwise change. In tests that scaling itself lowered a state by up to 0.14 eV (2% of an ionisation energy), and which states had it isn't recorded. The shift can also miss much of a degenerate level's lowering, which matters most in small radicals of heavy metals. Adiabatic values and thresholds are for 0 K, with the same unscaled zero-point energies. Vertical ones have none. An affinity is positive where the anion lies below the neutral.", "neutrals_whose_search_was_refined_in_PBE0-D3(BJ)_in_dft": ["MoO"]}, "checks_against_measurements": ["On 24 measured vertical ionisation energies of transition metals' compounds (d⁰ and d¹⁰ halides and oxides, metallocenes and two carbonyls), ωB97M-V is off by a mean of 0.22 eV (2.3%), which passes the limit of 5% that was set beforehand, as do its trends. It had no case like this one, so this counts as unchecked.", "On 23 measured adiabatic ionisation energies of transition metals' compounds (small oxides, carbonyls, Cp compounds and three monofluorides), ωB97M-V is off by a mean of 0.22 eV (2.9%), which passes the limit of 5% that was set beforehand, as do its trends. It had no case like this one, so this counts as unchecked.", "On 36 measured adiabatic electron affinities of transition metals' compounds (mostly oxides and carbonyls, with only two halides), ωB97M-V is off by a mean of 0.20 eV (9.8%), which passes the limit of 12% that was set beforehand, as do its trends. It had no case like this one, so this counts as unchecked.", "On 14 measured vertical detachment energies (two thirds of them of metal halides' closed-shell anions), ωB97M-V is off by a mean of 0.13 eV (2.7%), but that is too few to judge. It gave no value for 1 more. Its mean signed error is -2.0%, and its largest is 0.22 eV. Its differences between related molecules are 17% off, and 5 of the 5 that are clearly not zero have the right sign. The other methods' mean errors are PBE0-D3(BJ) 11.1% on 14, r²SCAN-D4 15.0% on 14, B2GP-PLYP-D3(BJ) 5.4% on 14, CCSD(T) 1.2% on 14.", "On 16 measured thresholds of dissociative ionisation (of halomethanes, three hydrides and three carbonyls), ωB97M-V is off by a mean of 0.25 eV (2.1%), which passes the limit of 3% that was set beforehand, as do its trends. It had no case like this one, so this counts as unchecked.", "Vertical affinities and the other thresholds have no check of their own."], "check_of_the_search": "120 of these molecules, of up to 25 atoms, were drawn at random and calculated again from other starts, with twice the search. Of 63 main-group ones, 59 kept their ionisation energies and adiabatic affinity within 0.05 eV (about 0.5% of an ionisation energy), and in 1 a value changed by over 0.2 eV or only one search found the ion. Of 57 with a transition metal, 54 kept their ionisation energies and adiabatic affinity within 0.05 eV (about 0.5% of an ionisation energy), and in none a value changed by over 0.2 eV or only one search found the ion.", "check_in_a_second_code": "Psi4 1.11 repeated ωB97M-V's single points for 56 small molecules drawn at random, from its own first guess and with no search for the electronic state. Of 99 adiabatic ionisation energies and affinities, 88 agree within 0.02 eV (about 0.2% of an ionisation energy, or 1% of an affinity), and 9 differ by over 0.1 eV. In 8 of those Psi4's total energies are the higher, as they would be if it stopped in a higher state. The median difference is 0.3 meV. ", "doubts": ["Some of these results are doubtful; see the notes after them."], "ionisation": {"vertical_ionisation_energy": {"eV": {"ωB97M-V": 8.5, "PBE0-D3(BJ)": 8.54, "r²SCAN-D4": 8.47, "B2GP-PLYP-D3(BJ)": 8.8, "CCSD(T)": 8.35}, "agreement": "They agree on its sign, and span 0.45 eV (5% of ωB97M-V's).", "of_which_eV": {"spin–orbit": 0.0}}, "adiabatic_ionisation_energy": {"eV": {"ωB97M-V": 8.34, "PBE0-D3(BJ)": 8.38, "r²SCAN-D4": 8.34, "B2GP-PLYP-D3(BJ)": 8.07, "CCSD(T)": 8.2}, "agreement": "They agree on its sign, and span 0.31 eV (4% of ωB97M-V's).", "of_which_eV": {"zero-point": 0.01, "spin–orbit": 0.0}}, "the_ion's_relaxation_from_the_neutral's_structure_in_ωB97M-V_eV": -0.17, "the_orbital_that_is_emptied_in_ωB97M-V": {"percent_on": {"Mo 4d": 48, "S 3p": 36, "O 2p": 10, "beyond the free atoms' filled and partly filled shells": 6}, "rms_radius_Å": 1.7, "without_that_electron_it_is_a": "doublet"}}, "attachment": {"vertical_electron_affinity": {"eV": {"ωB97M-V": 2.13, "PBE0-D3(BJ)": 2.09, "r²SCAN-D4": 2.01, "B2GP-PLYP-D3(BJ)": 1.87, "CCSD(T)": 2.04}, "agreement": "They agree on its sign, and span 0.26 eV (12% of ωB97M-V's).", "of_which_eV": {"spin–orbit": 0.0}}, "adiabatic_electron_affinity": {"eV": {"ωB97M-V": 2.42, "PBE0-D3(BJ)": 2.37, "r²SCAN-D4": 2.3, "B2GP-PLYP-D3(BJ)": 2.17, "CCSD(T)": 2.36}, "agreement": "They agree on its sign, and span 0.25 eV (10% of ωB97M-V's).", "of_which_eV": {"zero-point": 0.01, "spin–orbit": 0.0}}, "anion's_vertical_detachment_energy": {"eV": {"ωB97M-V": 2.64, "PBE0-D3(BJ)": 2.62, "r²SCAN-D4": 2.59, "B2GP-PLYP-D3(BJ)": 2.43, "CCSD(T)": 2.58}, "agreement": "They agree on its sign, and span 0.21 eV (8% of ωB97M-V's).", "of_which_eV": {"spin–orbit": 0.0}}, "the_ion's_relaxation_from_the_neutral's_structure_in_ωB97M-V_eV": -0.28, "the_extra_electron's_orbital_in_the_relaxed_anion_in_ωB97M-V": {"percent_on": {"Mo 5s": 42, "Mo 4d": 31, "O 2p": 11, "S 3p": 5, "beyond the free atoms' filled and partly filled shells": 12}, "rms_radius_Å": 1.8, "without_that_electron_it_is_a": "triplet"}}, "breaking": {"a_threshold_is": "The least energy that an electron has to bring, for two parts at rest in their lowest forms. An ion can appear later than that, since no barrier or rate of breaking is calculated, and attachment happens only at the molecule's resonances, which aren't calculated either. A negative threshold means that the step gives out energy. To break a bond into neutrals or an ion pair, an electron usually has to excite the molecule first, which can take several eV more than the energy given. Only the breaks that are listed were calculated, and another, such as one within a ligand or the loss of H2 or HX, may need less.", "breaks": [{"parts": [{"species": "MoS", "name": "molybdenum monosulfide", "spins": {"MoS": "quintet", "MoS⁺": "quartet", "MoS⁻": "sextet"}, "in_ωB97M-V_eV": {"adiabatic ionisation energy": 7.34, "adiabatic electron affinity": 1.55}}, {"species": "O", "name": "oxygen atom", "spins": {"O": "triplet", "O⁺": "quartet", "O⁻": "doublet"}, "in_ωB97M-V_eV": {"adiabatic ionisation energy": 13.79, "adiabatic electron affinity": 1.47}}], "thresholds": [{"bond dissociation energy at 0 K": "MoOS → MoS + O", "eV": {"ωB97M-V": 6.16, "PBE0-D3(BJ)": 6.04, "r²SCAN-D4": 6.43, "B2GP-PLYP-D3(BJ)": 6.69, "CCSD(T)": 6.42}, "agreement": "They agree on its sign, and span 0.65 eV (11% of ωB97M-V's).", "of_which_eV": {"zero-point": -0.08, "spin–orbit": -0.04}}, {"dissociative ionisation": "e⁻ + MoOS → MoS⁺ + O + 2 e⁻", "eV": {"ωB97M-V": 13.51, "PBE0-D3(BJ)": 13.49, "r²SCAN-D4": 13.89, "B2GP-PLYP-D3(BJ)": 14.01, "CCSD(T)": 13.68}, "agreement": "They agree on its sign, and span 0.52 eV (4% of ωB97M-V's).", "of_which_eV": {"zero-point": -0.08, "spin–orbit": 0.01}, "dissociation_energy_of_MoOS⁺_into_these_in_ωB97M-V_eV": 5.17}, {"dissociative ionisation": "e⁻ + MoOS → MoS + O⁺ + 2 e⁻", "eV": {"ωB97M-V": 19.95, "PBE0-D3(BJ)": 19.87, "r²SCAN-D4": 20.12, "B2GP-PLYP-D3(BJ)": 20.34, "CCSD(T)": 19.92}, "agreement": "They agree on its sign, and span 0.47 eV (2% of ωB97M-V's).", "of_which_eV": {"zero-point": -0.08, "spin–orbit": -0.04}, "dissociation_energy_of_MoOS⁺_into_these_in_ωB97M-V_eV": 11.61}, {"dissociative attachment": "e⁻ + MoOS → MoS⁻ + O", "eV": {"ωB97M-V": 4.61, "PBE0-D3(BJ)": 4.5, "r²SCAN-D4": 4.84, "B2GP-PLYP-D3(BJ)": 5.17, "CCSD(T)": 4.9}, "agreement": "They agree on its sign, and span 0.67 eV (15% of ωB97M-V's).", "of_which_eV": {"zero-point": -0.09, "spin–orbit": 0.0}, "dissociation_energy_of_MoOS⁻_into_these_in_ωB97M-V_eV": 7.04}, {"dissociative attachment": "e⁻ + MoOS → MoS + O⁻", "eV": {"ωB97M-V": 4.7, "PBE0-D3(BJ)": 4.68, "r²SCAN-D4": 4.94, "B2GP-PLYP-D3(BJ)": 5.32, "CCSD(T)": 5.02}, "agreement": "They agree on its sign, and span 0.64 eV (14% of ωB97M-V's).", "of_which_eV": {"zero-point": -0.08, "spin–orbit": -0.04}, "dissociation_energy_of_MoOS⁻_into_these_in_ωB97M-V_eV": 7.12}, {"ion pair": "e⁻ + MoOS → MoS⁺ + O⁻ + e⁻", "eV": {"ωB97M-V": 12.04, "PBE0-D3(BJ)": 12.12, "r²SCAN-D4": 12.4, "B2GP-PLYP-D3(BJ)": 12.63, "CCSD(T)": 12.29}, "agreement": "They agree on its sign, and span 0.59 eV (5% of ωB97M-V's).", "of_which_eV": {"zero-point": -0.08, "spin–orbit": 0.01}}]}, {"parts": [{"species": "MoO", "name": "molybdenum monoxide", "spins": {"MoO": "quintet", "MoO⁺": "quartet", "MoO⁻": "quartet"}, "in_ωB97M-V_eV": {"adiabatic ionisation energy": 7.53, "adiabatic electron affinity": 1.18}}, {"species": "S", "name": "sulfur atom", "spins": {"S": "triplet", "S⁺": "quartet", "S⁻": "doublet"}, "in_ωB97M-V_eV": {"adiabatic ionisation energy": 10.38, "adiabatic electron affinity": 2.13}}], "thresholds": [{"bond dissociation energy at 0 K": "MoOS → MoO + S", "eV": {"ωB97M-V": 4.64, "PBE0-D3(BJ)": 4.68, "r²SCAN-D4": 4.92, "B2GP-PLYP-D3(BJ)": 5.0, "CCSD(T)": 4.81}, "agreement": "They agree on its sign, and span 0.36 eV (8% of ωB97M-V's).", "of_which_eV": {"zero-point": -0.05, "spin–orbit": -0.05}}, {"dissociative ionisation": "e⁻ + MoOS → MoO⁺ + S + 2 e⁻", "eV": {"ωB97M-V": 12.18, "PBE0-D3(BJ)": 12.31, "r²SCAN-D4": 12.59, "B2GP-PLYP-D3(BJ)": 12.39, "CCSD(T)": 12.22}, "agreement": "They agree on its sign, and span 0.41 eV (3% of ωB97M-V's).", "of_which_eV": {"zero-point": -0.05, "spin–orbit": 0.0}, "dissociation_energy_of_MoOS⁺_into_these_in_ωB97M-V_eV": 3.84}, {"dissociative ionisation": "e⁻ + MoOS → MoO + S⁺ + 2 e⁻", "eV": {"ωB97M-V": 15.03, "PBE0-D3(BJ)": 15.08, "r²SCAN-D4": 15.29, "B2GP-PLYP-D3(BJ)": 15.27, "CCSD(T)": 15.06}, "agreement": "They agree on its sign, and span 0.26 eV (2% of ωB97M-V's).", "of_which_eV": {"zero-point": -0.05, "spin–orbit": -0.04}, "dissociation_energy_of_MoOS⁺_into_these_in_ωB97M-V_eV": 6.69}, {"dissociative attachment": "e⁻ + MoOS → MoO⁻ + S", "eV": {"ωB97M-V": 3.46, "PBE0-D3(BJ)": 3.76, "r²SCAN-D4": 4.03, "B2GP-PLYP-D3(BJ)": 3.95, "CCSD(T)": 3.57}, "agreement": "They agree on its sign, and span 0.57 eV (16% of ωB97M-V's).", "of_which_eV": {"zero-point": -0.06, "spin–orbit": -0.04}, "dissociation_energy_of_MoOS⁻_into_these_in_ωB97M-V_eV": 5.89}, {"dissociative attachment": "e⁻ + MoOS → MoO + S⁻", "eV": {"ωB97M-V": 2.52, "PBE0-D3(BJ)": 2.61, "r²SCAN-D4": 2.79, "B2GP-PLYP-D3(BJ)": 3.0, "CCSD(T)": 2.79}, "agreement": "They agree on its sign, and span 0.48 eV (19% of ωB97M-V's).", "of_which_eV": {"zero-point": -0.05, "spin–orbit": -0.07}, "dissociation_energy_of_MoOS⁻_into_these_in_ωB97M-V_eV": 4.94}, {"ion pair": "e⁻ + MoOS → MoO⁺ + S⁻ + e⁻", "eV": {"ωB97M-V": 10.05, "PBE0-D3(BJ)": 10.24, "r²SCAN-D4": 10.46, "B2GP-PLYP-D3(BJ)": 10.39, "CCSD(T)": 10.2}, "agreement": "They agree on its sign, and span 0.41 eV (4% of ωB97M-V's).", "of_which_eV": {"zero-point": -0.05, "spin–orbit": -0.02}}]}], "notes": ["In ωB97M-V the lowest dissociative ionisation here is e⁻ + MoOS → MoO⁺ + S + 2 e⁻, at 12.18 eV. It's the lowest in the other methods too.", "In ωB97M-V the lowest dissociative attachment here is e⁻ + MoOS → MoO + S⁻, at 2.52 eV. It's the lowest in the other methods too."]}, "structures": [{"species": "MoOS", "spin": "triplet", "⟨S²⟩_in_ωB97M-V": 2.01, "spins_relaxed": ["singlet", "triplet"], "electronic_energies_of_other_low_spins_over_this_one_eV": {"singlet": {"ωB97M-V": 0.24, "PBE0-D3(BJ)": 0.26, "r²SCAN-D4": 0.2, "B2GP-PLYP-D3(BJ)": 0.24, "note": "This is a mixture of spins (⟨S²⟩ is 0.98 in ωB97M-V), so the pure singlet's gap may differ much. It's probably about twice as large."}}, "starts_relaxed": {"by the learned potential": 18, "by DFT": 10}, "in_ωB97X-D3(BJ)": {"parts": [{"part": "Mo", "count": 1, "Hirshfeld_charge_e": 0.68, "Hirshfeld_spin": 1.88}, {"part": "O", "count": 1, "distances_Å": {"Mo–O": 1.665}, "Hirshfeld_charge_e": -0.34, "Hirshfeld_spin": 0.01}, {"part": "S", "count": 1, "distances_Å": {"Mo–S": 2.109}, "Hirshfeld_charge_e": -0.33, "Hirshfeld_spin": 0.12}], "angles_degrees": {"O–Mo–S": [116]}, "zero_point_energy_eV": 0.115, "harmonic_wavenumbers_cm⁻¹": "227 580 1045", "atoms_Å": "Mo 0.000 0.000 0.000; O -0.224 -1.639 0.182; S 1.687 0.811 0.972"}}, {"species": "MoOS⁺", "spin": "doublet", "⟨S²⟩_in_ωB97M-V": 0.79, "spins_relaxed": ["doublet", "quartet"], "starts_relaxed": {"by the learned potential": 40, "by DFT": 16}, "in_ωB97X-D3(BJ)": {"parts": [{"part": "Mo", "count": 1, "Hirshfeld_charge_e": 1.12, "Hirshfeld_spin": 1.08}, {"part": "O", "count": 1, "distances_Å": {"Mo–O": 1.629}, "Hirshfeld_charge_e": -0.18, "Hirshfeld_spin": -0.01}, {"part": "S", "count": 1, "distances_Å": {"Mo–S": 2.06}, "Hirshfeld_charge_e": 0.06, "Hirshfeld_spin": -0.07}], "angles_degrees": {"O–Mo–S": [106]}, "zero_point_energy_eV": 0.124, "harmonic_wavenumbers_cm⁻¹": "303 578 1118", "atoms_Å": "Mo 0.000 0.000 0.000; O -0.200 -1.607 0.175; S 1.719 0.469 1.033"}}, {"species": "MoOS⁻", "spin": "quartet", "⟨S²⟩_in_ωB97M-V": 3.77, "spins_relaxed": ["doublet", "quartet"], "electronic_energies_of_other_low_spins_over_this_one_eV": {"doublet": {"ωB97M-V": 0.5, "PBE0-D3(BJ)": 0.53, "r²SCAN-D4": 0.39, "B2GP-PLYP-D3(BJ)": 0.45, "note": "This is a mixture of spins (⟨S²⟩ is 1.65 in ωB97M-V), so the pure doublet's gap may differ much."}}, "starts_relaxed": {"by the learned potential": 40, "by DFT": 16}, "in_ωB97X-D3(BJ)": {"parts": [{"part": "Mo", "count": 1, "Hirshfeld_charge_e": 0.15, "Hirshfeld_spin": 2.93}, {"part": "O", "count": 1, "distances_Å": {"Mo–O": 1.709}, "Hirshfeld_charge_e": -0.5, "Hirshfeld_spin": 0.03}, {"part": "S", "count": 1, "distances_Å": {"Mo–S": 2.196}, "Hirshfeld_charge_e": -0.65, "Hirshfeld_spin": 0.04}], "angles_degrees": {"O–Mo–S": [133]}, "zero_point_energy_eV": 0.101, "harmonic_wavenumbers_cm⁻¹": "180 502 950", "atoms_Å": "Mo 0.000 0.000 0.000; O 0.206 1.598 -0.569; S 1.135 -1.855 -0.307"}}], "notes_on_the_results": {"doubts": ["CCSD(T) is unsure, since its triples move it by 0.88 eV for e⁻ + MoOS → MoS + O⁺ + 2 e⁻ (and over 0.6 eV for 8 more thresholds).", "In the reference determinant of CCSD(T), MoOS⁺ is a mixture of spins (⟨S²⟩ is 0.98, against 0.75 for a pure doublet), which makes CCSD(T) less sure.", "In the reference determinant of CCSD(T), MoS⁺ is a mixture of spins (⟨S²⟩ is 4.11, against 3.75 for a pure quartet), which makes CCSD(T) and B2GP-PLYP-D3(BJ) less sure.", "The methods disagree on the spin of MoO⁺: the doublet is lower in ωB97M-V, by up to 0.10 eV. The relaxed MoO⁺ is taken as the quartet in every method.", "The methods disagree on the spin of MoO⁻: the sextet is lower in PBE0-D3(BJ) and r²SCAN-D4, by up to 0.23 eV. The relaxed MoO⁻ is taken as the quartet in every method.", "In the reference determinant of CCSD(T), MoOS⁺ at the neutral's structure is a mixture of spins (⟨S²⟩ is 1.18, against 0.75 for a pure doublet), which makes CCSD(T) and B2GP-PLYP-D3(BJ) less sure."]}, "run_times": ["search over shapes, conformers and spins, with the learned potential OrbMol-v2, 2 runs (2 to 3 atoms): 11 to 12 s each on 4 vCPUs (AMD EPYC).", "ωB97X-D3(BJ) relaxations of a neutral species, with its vibrations, and its single points in four functionals and with spin–orbit coupling, and its ions at that structure, its Hartree–Fock orbitals and its dipole in small fields, in PySCF, 5 runs (1 to 3 atoms): 23 to 713 s each on 4 vCPUs (AMD EPYC, Intel Xeon).", "CCSD(T) in a quadruple-zeta basis, in PySCF, 3 runs (3 atoms): 157 to 500 s each on 8 vCPUs (AMD EPYC, Intel Xeon).", "search over the ions' shapes, conformers and spins, with the learned potential OrbMol-v2 (3 atoms): 25 s on 4 vCPUs (AMD EPYC).", "ωB97X-D3(BJ) relaxations of a cation, with its vibrations, and its single points in four functionals and with spin–orbit coupling, in PySCF, 5 runs (1 to 3 atoms): 7 to 386 s each on 4 vCPUs (AMD EPYC).", "ωB97X-D3(BJ) relaxations of an anion, with its vibrations, and its single points in four functionals and with spin–orbit coupling, in PySCF, 5 runs (1 to 3 atoms): 10 to 548 s each on 4 vCPUs (AMD EPYC).", "CCSD(T) in a quadruple-zeta basis, in PySCF, 12 runs (1 to 2 atoms): 5 to 263 s each on 4 vCPUs (AMD EPYC, Intel Xeon)."]}